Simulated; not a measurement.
{"formula": "La2Pd4GaSn3", "space_group": "P-4m2", "property": "Bader charges", "method": {"name": "r²SCAN, with Bader's analysis of the density", "program": "our DFT code", "known_error": "In our tests on over 100 crystals, our DFT code's and VASP's mean charges of an element differed by 0.01 e in the median, and by about 0.3 e at most, in perchlorates, where our DFT code's match a calculation with all the electrons."}, "notes": ["Sites are numbered by element in the order of the structure's list, and are given only where an element's atoms differ by 0.05 e or more.", "A Bader charge is not an oxidation state: in a salt it's usually smaller, and in an alloy it also counts how the atoms share the space.", "Our own script averages the atoms' charges, and gives any maximum of the density on a bond between two like atoms of a non-metal or metalloid to those atoms.", "Electrons between the atoms, as in an electride, count as an atom's unless the density has a maximum there.", "The values leave out spin–orbit coupling."], "values": {"mean_charges_e": {"La": 1.6, "Pd": -0.93, "Ga": 0.13, "Sn": 0.12}, "charges_of_unlike_sites_e": {"Pd1": -0.78, "Pd2": -0.78, "Pd3": -1.08}, "mean_basin_volumes_Å3": {"La": 23.2, "Pd": 22.4, "Ga": 17.6, "Sn": 22.1}}, "structure": {"cell": {"a": 4.558, "c": 10.593}, "sites": [["La", "2g", 0, 0.5, 0.2528], ["Pd", "1a", 0, 0, 0], ["Pd", "1b", 0.5, 0.5, 0], ["Pd", "2g", 0, 0.5, 0.6223], ["Ga", "1c", 0.5, 0.5, 0.5], ["Sn", "1d", 0, 0, 0.5], ["Sn", "2g", 0, 0.5, 0.8696]], "relaxed_in": "r²SCAN", "starting_structure": "a calculated one from the Alexandria database"}, "ground_state": {"method": "r²SCAN", "program": "our DFT code", "energy_above_hull_meV_per_atom": 3, "magnetic_order": "none"}, "run_times": {"this_property": ["Our DFT code, r²SCAN single point with Bader charges (10 atoms, 384 k-points): 47 s on 4 vCPUs (AMD EPYC)."]}}